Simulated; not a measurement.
{"formula": "BaNb2O6", "space_group": "Pbam", "property": "band gap under pressure", "method": {"name": "r²SCAN, from cells of slightly less and more volume with the shape and atoms relaxed, at 0 K", "program": "dft", "known_error": "In our tests of r²SCAN on nine mostly stiff crystals without moments, the gap's dE/d ln V was on average 1.0 eV from the measured one and its dE/dP 7 meV per GPa, though a soft crystal's error per GPa can be many times that."}, "notes": ["The remaining notes are on the crystal's structure and ground state.", "A measured crystal that otherwise matches it is reported with a distortion to a lower symmetry, which the calculated one lacks.", "In a wide-gap oxide of Ti, V, Nb, Ta, Mo or W, the gap in r²SCAN is typically 0 to 15% below the measured edge of absorption, by our tests."], "caution": "Some of these results are doubtful; see the notes after them.", "structure": {"cell": {"a": 6.13, "b": 10.47, "c": 3.897}, "sites": [["Ba", "2a", 0, 0, 0], ["Nb", "4h", 0.0447, 0.3483, 0.5], ["O", "4g", 0.0925, 0.3483, 0], ["O", "4h", 0.1136, 0.8048, 0.5], ["O", "4h", 0.1955, 0.5397, 0.5]], "relaxed_in": "r²SCAN", "starting_structure": "a measured one from the Crystallography Open Database"}, "values": {"gap_slope_with_pressure_meV_per_GPa": null, "gap_slope_with_log_volume_eV": null, "least_direct_gap_slope_with_log_volume_eV": null, "hydrostatic_bulk_modulus_GPa": 117}, "ground_state": {"method": "r²SCAN", "program": "dft", "energy_above_hull_meV_per_atom": 0, "band_gap_eV": 3.09, "magnetic_order": "none"}, "notes_on_the_results": {"notes": ["With 2% less and more volume (steps of 0.02 in ln V), and the shape and atoms relaxed, the pressure changes by +2.45 and −2.22 GPa, which is a bulk modulus of 117 GPa. Each 1% of volume changes a by 0.18%, b by 0.68% and c by 0.14%.", "The r²SCAN gap changes by +37 meV when squeezed and by −26 meV when stretched. Those make no single slope. The squeezed side alone gives a dE/d ln V of −1.83 eV and the stretched side −1.29, and neither counts as a result.", "The least direct gap changes by +3 meV when squeezed and by +5 meV when stretched. Those make no single slope. The squeezed side alone gives a dE/d ln V of −0.17 eV and the stretched side 0.27, and neither counts as a result.", "The remaining notes are on the crystal's structure and ground state.", "The crystal's relaxation began in space group P2_1/c with 18 atoms in the primitive cell, and ended within 0.03 Å of the higher symmetry of space group Pbam."]}, "run_times": {"this_property": ["r²SCAN relaxation in a fixed cell, 9 runs (18 atoms, 150 k-points): from 14 s (3 steps) to 77 s (7 steps) on 16 vCPUs, summing to 5.4 min.", "r²SCAN single point with band energies, 3 runs (18 atoms, 36 k-points, bands at 63 k-points): 7 to 18 s each on 16 vCPUs, summing to 37 s.", "Together these used 96 vCPU-minutes."]}}